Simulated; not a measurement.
{"formula": "C11H14ClN3O2S", "space_group": "P-1", "property": "relaxed structure and formation energy", "method": {"name": "r²SCAN+rVV10", "program": "dft", "known_error": "On molecular and organic crystals with hydrogen in our tests, none with a Hubbard U, it put 14 formation energies 0.1 eV per atom below their measured enthalpies, and made volumes 5% too small, on average. Its competing phases and elements may have used any of our builds. Put on one zero, their energies agreed within 0.13 meV per atom in nine of ten, but about one magnetic run in fifty ended in another state."}, "notes": ["DFT took every step of the relaxation. No distortion of lower symmetry was looked for, except any that an order of spins or orbitals brings, so the crystal may be unstable against one.", "The hull is built from a list of measured and predicted phases of these elements, in the same method. Most of those were relaxed by a learned potential and then loosely by DFT, which in a few left the potential's cell as it was.", "The formation energy leaves out zero-point energy, which matters with so much hydrogen, and in our tests those of compounds rich in N–H bonds lay 0.06 to 0.19 eV per atom below their measured enthalpies.", "The cohesive energy is relative to free atoms, and not to free molecules.", "An organic compound can lie far above the hull and still keep, since its bonds change only over high barriers.", "The groups are judged by their atoms' distances, and leave out bonds to metals.", "A label such as C1 counts that element's sites, in the structure's order.", "The formation energy is relative to graphite, H₂ molecules, O₂ molecules, N₂ molecules, orthorhombic S₈ and Cl₂ molecules.", "Our list of phases has no other structure of this formula, so none was compared.", "In a crystal of molecules, the gap in r²SCAN+rVV10 was typically 35 to 45% narrower than by G₀W₀ in our tests."], "values": {"formation_energy_eV_per_atom": -0.255, "energy_above_hull_meV_per_atom": 183, "cohesive_energy_eV_per_atom": 4.69, "band_gap_eV": 3.57, "gap_is_direct": true, "least_direct_gap_eV": 3.57, "density_g_per_cm3": 1.55, "volume_Å3_per_atom": 9.63, "magnetic_order": "none", "covalent_groups_of_non_metals_per_formula_unit": {"C11H12ClN3OS": 1, "H2O": 1}, "dimensions_of_bonding": 0, "is_polar": false, "nearest_neighbours_Å": {"H–O": 0.97, "H–N": 1.02, "C–H": 1.08, "C–O": 1.24, "C–N": 1.31, "C–C": 1.39, "C–Cl": 1.73, "C–S": 1.74}, "neighbours": {"C1, C2 and C5": "1 H at 1.08 Å and 2 C at 1.39 to 1.40 Å (C–C–C 118 to 121°)", "C3": "2 C at 1.39 and 1.41 Å (123° apart) and 1 S at 1.74 Å", "C4": "2 H at 1.09 Å (107° apart) and 2 C at 1.51 and 1.52 Å (C–C–C 110°)", "C6": "3 H at 1.09 Å and 1 C at 1.52 Å", "C7": "1 N at 1.37 Å and 2 C at 1.40 and 1.41 Å", "C8": "2 C at 1.39 and 1.40 Å (120° apart) and 1 Cl at 1.73 Å", "C9": "2 H at 1.10 Å (107° apart), 1 N at 1.45 Å and 1 C at 1.51 Å (N–C–C 111°)", "C10": "2 N at 1.31 and 1.36 Å (122° apart) and 1 S at 1.75 Å", "C11": "1 O at 1.24 Å and 2 N at 1.33 and 1.39 Å", "H1, H3, H4, H5, H7, H9, H11, H12, H13 and H14": "1 C at 1.08 to 1.10 Å", "H2": "1 O at 0.97 Å, facing 1 O at 1.88 Å (O–H···O 164°)", "H6": "1 O at 0.98 Å, facing 1 N at 1.87 Å (O–H···N 152°)", "H8": "1 N at 1.03 Å, facing 1 O at 1.77 Å (N–H···O 168°)", "H10": "1 N at 1.02 Å, facing 1 O at 2.28 Å (N–H···O 133°)", "O1": "2 H at 0.97 and 0.98 Å (103° apart)", "O2": "1 C at 1.24 Å", "N1 and N2": "1 H at 1.02 to 1.03 Å and 2 C at 1.33 to 1.45 Å (C–N–C 120 to 123°)", "N3": "2 C at 1.31 and 1.37 Å (110° apart)", "S": "2 C at 1.74 and 1.75 Å (88° apart)", "Cl": "1 C at 1.73 Å"}, "lowest_mixture_of_other_formulas": [{"formula": "C", "share_of_atoms": 0.333}, {"formula": "(NH4)2S", "space_group": "Fm-3m", "share_of_atoms": 0.201, "formation_energy_eV_per_atom": -0.377, "structure_is_from": "OQMD"}, {"formula": "NH4Cl", "space_group": "P-43m", "share_of_atoms": 0.188, "formation_energy_eV_per_atom": -0.706, "structure_is_from": "the Materials Project"}, {"formula": "(NH4)2CO3·H2O", "space_group": "Pnma", "share_of_atoms": 0.177, "formation_energy_eV_per_atom": -0.855, "structure_is_from": "OQMD"}, {"formula": "H2O", "space_group": "R-3", "share_of_atoms": 0.062, "formation_energy_eV_per_atom": -1.067, "structure_is_from": "the Materials Project"}, {"formula": "(NH4)2S5", "space_group": "P2_1/c", "share_of_atoms": 0.039, "formation_energy_eV_per_atom": -0.3, "structure_is_from": "the Materials Project"}], "energy_above_that_mixture_meV_per_atom": 183}, "structure": {"cell": {"a": 6.782, "b": 6.831, "c": 14.586, "alpha": 98.56, "beta": 93.57, "gamma": 111.61}, "sites": [["C", "2i", -0.0335, 0.4498, 0.2335], ["C", "2i", -0.0122, 0.4236, 0.1389], ["C", "2i", 0.1512, 0.5464, 0.2968], ["C", "2i", 0.2037, 0.0167, 0.1701], ["C", "2i", 0.1891, 0.4944, 0.1083], ["C", "2i", 0.2687, 0.0112, 0.0721], ["C", "2i", 0.357, 0.6188, 0.2686], ["C", "2i", 0.372, 0.5926, 0.1727], ["C", "2i", 0.3992, 0.1256, 0.2426], ["C", "2i", 0.4497, 0.7063, 0.4209], ["C", "2i", 0.4899, 0.2129, 0.41], ["H", "2i", 0.1539, 0.6533, 0.912], ["H", "2i", 0.1299, 0.8633, 0.6047], ["H", "2i", 0.0966, 0.103, 0.179], ["H", "2i", 0.188, 0.6034, 0.7417], ["H", "2i", 0.1159, 0.8543, 0.1816], ["H", "2i", 0.1915, 0.1001, 0.6454], ["H", "2i", 0.1295, 0.9366, 0.0188], ["H", "2i", 0.1805, 0.0865, 0.3465], ["H", "2i", 0.2048, 0.4731, 0.0344], ["H", "2i", 0.257, 0.1438, 0.5017], ["H", "2i", 0.3567, 0.173, 0.0598], ["H", "2i", 0.3719, 0.9212, 0.0615], ["H", "2i", 0.4858, 0.2894, 0.232], ["H", "2i", 0.4906, 0.9578, 0.7648], ["O", "2i", 0.0706, 0.9739, 0.6111], ["O", "2i", 0.3156, 0.7149, 0.5958], ["N", "2i", 0.3388, 0.1314, 0.3365], ["N", "2i", 0.4165, 0.2134, 0.4971], ["N", "2i", 0.4766, 0.2923, 0.6601], ["S", "2i", 0.1716, 0.5968, 0.4181], ["Cl", "2i", 0.3774, 0.3147, 0.8644]], "relaxed_in": "r²SCAN+rVV10", "before_relaxation": {"source": "a measured one from the Crystallography Open Database", "space_group": "P-1", "cell": {"a": 6.874, "b": 7.254, "c": 14.729, "alpha": 97.51, "beta": 94.6, "gamma": 111.42}, "sites": [["C", "2i", 0.0004, 0.4607, 0.2315], ["C", "2i", 0.032, 0.4429, 0.1407], ["C", "2i", 0.1766, 0.5556, 0.2986], ["C", "2i", 0.219, 0.0217, 0.1664], ["C", "2i", 0.2329, 0.5166, 0.1157], ["C", "2i", 0.2786, 0.0165, 0.0702], ["C", "2i", 0.3809, 0.6313, 0.2756], ["C", "2i", 0.4061, 0.6115, 0.1825], ["C", "2i", 0.4095, 0.1303, 0.2386], ["C", "2i", 0.4575, 0.7114, 0.4268], ["C", "2i", 0.4972, 0.2133, 0.405], ["H", "2i", 0.0836, 0.6198, 0.9052], ["H", "2i", 0.109, 0.872, 0.6144], ["H", "2i", 0.1203, 0.0886, 0.1719], ["H", "2i", 0.1347, 0.5892, 0.7521], ["H", "2i", 0.1492, 0.8853, 0.1771], ["H", "2i", 0.15, 0.068, 0.6315], ["H", "2i", 0.1539, 0.9476, 0.026], ["H", "2i", 0.2149, 0.103, 0.3396], ["H", "2i", 0.2508, 0.5019, 0.0536], ["H", "2i", 0.2813, 0.158, 0.4897], ["H", "2i", 0.3466, 0.1514, 0.0592], ["H", "2i", 0.3733, 0.9472, 0.064], ["H", "2i", 0.4801, 0.2665, 0.2277], ["H", "2i", 0.4924, 0.9373, 0.7664], ["O", "2i", 0.0522, 0.955, 0.611], ["O", "2i", 0.3125, 0.7194, 0.598], ["N", "2i", 0.3508, 0.1364, 0.3307], ["N", "2i", 0.4184, 0.2115, 0.489], ["N", "2i", 0.46, 0.2797, 0.65], ["S", "2i", 0.1824, 0.5988, 0.4176], ["Cl", "2i", 0.3426, 0.2933, 0.8482]]}}, "measured": ["Measured at an unlisted temperature: a = 6.874 Å, b = 7.254 Å, c = 14.729 Å, α = 97.51°, β = 94.60° and γ = 111.42° (Acta Crystallographica E, 2006; COD 2209794). The relaxed volume is 8.2% smaller. In the measured cell, the relaxed fractional coordinates put the farthest atom 0.45 Å from its measured place."], "notes_on_the_results": {"notes": ["Its volume ends 8% smaller than in the measured structure from which it began. The calculation leaves out thermal and zero-point expansion.", "The strongest bonds, judged by their lengths, form separate C₁₁H₁₂ON₃SCl and H₂O groups, and the shortest contact between those is H–O at 1.77 Å. Between atoms other than H it is O–N at 2.78 Å.", "No moments survive from a start with parallel spins.", "The band gap is direct, at Γ. The valence bands are as high at the zone-boundary point k = (0, 0, 0.5), to within 0.01 eV. Here k is in the reciprocal axes of the conventional cell."]}, "run_times": {"relaxation_and_ground_state": ["The learned potential PET-MAD, first guess at the structure, which DFT may not use (64 atoms): 44 s on 4 vCPUs (AMD EPYC).", "r²SCAN+rVV10 single point, 2 runs (64 atoms, 18 k-points, spin-polarised): 25 to 32 s each on 16 vCPUs (Intel Xeon).", "r²SCAN+rVV10 relaxation, 7 runs (64 atoms): from 21 s (12 k-points, 2 steps) to 1.8 min (18 k-points, 16 steps) on 16 vCPUs (Intel Xeon), summing to 5.7 min.", "r²SCAN+rVV10 single point with band energies, 2 runs (64 atoms, 18 k-points): 29 s (bands at 22 k-points) and 31 s (bands at 66 k-points) on 16 vCPUs (Intel Xeon).", "Together these used 2.1 vCPU-hours."]}}